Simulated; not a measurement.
{"formula": "Ca5Te3O14", "space_group": "Cmce", "property": "surface energy and band edges", "of": {"face": "(1 1 1)", "terminations": ["3 O, with O at 0.14 Å, O at 0.26 Å, O at 0.58 Å, O at 0.66 Å, 2 Ca at 1.03 Å, Ca2Te2 at 1.14 Å, 2 Ca at 1.25 Å, O at 1.61 Å, O at 1.70 Å, O at 2.02 Å, O at 2.14 Å, 3 O at 2.28 Å, O at 2.80 Å, O at 3.04 Å, O at 3.46 Å, O at 3.60 Å and 3 O at 3.80 Å beneath it as cut", "O, with O at 0.24 Å and O at 0.67 Å beneath it as cut"]}, "method": {"name": "r²SCAN on a slab", "program": "dft"}, "notes": ["The cut breaks 11.7 Ca–O (2.26 to 2.85 Å) and 4.2 Te–O (1.90 to 1.97 Å) bonds per nm², for the two new faces together.", "The slab's two sides differ, so its energy and stress are their means, and any pair of numbers is in the order of the terminations.", "The slab is bare and stoichiometric. A learned potential (PET-OMat) chose its cut.", "The values leave out spin–orbit coupling.", "The remaining notes are on the crystal's structure and ground state.", "The gap in r²SCAN is typically 20 to 30% too narrow, by our tests."], "caution": "Some of these results are doubtful; see the notes after them.", "structure": {"cell": {"a": 10.443, "b": 10.397, "c": 10.477}, "sites": [["Ca", "4a", 0, 0, 0], ["Ca", "8e", 0.25, 0.0178, 0.25], ["Ca", "8f", 0, 0.2457, 0.7738], ["Te", "4b", 0.5, 0, 0], ["Te", "8c", 0.25, 0.25, 0], ["O", "8f", 0, 0.0552, 0.6695], ["O", "16g", 0.1272, 0.1206, 0.4367], ["O", "16g", 0.143, 0.1798, 0.1295], ["O", "16g", 0.165, 0.1317, 0.8879]], "relaxed_in": "r²SCAN", "starting_structure": "a calculated one from the Materials Project", "slab": {"atoms": 132, "thickness_A": 18.1, "surface_cell": {"a": 7.37, "b": 12.81, "gamma": 89.9}}}, "values": {"mean_surface_energy_J_per_m2": null, "ionisation_energy_eV": null, "electron_affinity_eV": null}, "ground_state": {"method": "r²SCAN", "program": "dft", "energy_above_hull_meV_per_atom": 0, "magnetic_order": "none"}, "notes_on_the_results": {"notes": ["As cut, the slab has an electric field inside, from a polar cut or from charge that passes between its sides, and it wasn't relaxed. Another termination of this face needn't have one. Such a field tilts a slab's levels, and makes its energy depend on its thickness. So its figures are unreliable, and none is given as a value."], "on_the_method": {"known_error": "None applies, since it gives no value."}}, "run_times": {"this_property": ["The learned potential PET-OMat, first guess at the structure, which DFT may not use (44 atoms): 12 s on 4 vCPUs (AMD EPYC).", "The learned potential PET-OMat, screening and relaxations of candidate slabs, 5 runs: from 3.0 min (at most 128 atoms, 1 face) to 18 min (at most 200 atoms, 8 faces) on 16 vCPUs (AMD EPYC), summing to 44 min.", "r²SCAN single point, 21 runs: from 21 s (44 atoms, 9 k-points, cell with vacuum) to 21 min (220 atoms, 24 k-points, cell with vacuum) on 16 vCPUs (AMD EPYC), summing to 83 min.", "r²SCAN single point, 4 runs (44 atoms): from 27 s (3×3×3 k-mesh) to 44 s (28 k-points) on 4 vCPUs (AMD EPYC), summing to 2.4 min.", "r²SCAN relaxation in a fixed cell, 6 runs (cell with vacuum): from 47 s (44 atoms, 9 k-points, 11 steps) to 6.0 min (132 atoms, 4 k-points, 20 steps) on 16 vCPUs (AMD EPYC), summing to 14 min.", "r²SCAN single point with band energies, 2 runs (132 atoms, 6 k-points, cell with vacuum): 2.9 min (bands at 14 k-points) and 3.7 min (bands at 17 k-points) on 16 vCPUs (AMD EPYC).", "r²SCAN single point with band energies, 2 runs (44 atoms, bands at 1 k-point): 23 s (16 k-points) and 24 s (3×3×3 k-mesh) on 4 vCPUs (AMD EPYC).", "HSE06 single point with band energies (44 atoms, 3×3×3 k-mesh, bands at 1 k-point): 36 s on 32 vCPUs (AMD EPYC).", "HSE06 single point, 2 runs (88 atoms, 4 k-points, cell with vacuum): 2.5 to 2.6 min each on 16 vCPUs (AMD EPYC).", "Together these used 41 vCPU-hours.", "These runs were for 8 cuts of its faces together."]}}